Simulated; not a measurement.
{"formula": "Ca5Ga", "space_group": "P4/mmm", "property": "plasma frequency and Fermi velocity", "method": {"name": "r²SCAN", "program": "The DFT code and BoltzTraP2 26.3.1", "known_error": "In our tests on 28 metals, its plasma frequencies missed the measured ones by 13% in the median and were mostly too high, most of all in the magnets Fe and FeSn, at 1.7 and 2.6 times the measured."}, "notes": ["BoltzTraP2 interpolated the bands from 598 irreducible k-points. The sums over the Fermi surface are at 300 K, without spin–orbit coupling. The plasma frequency is Drude's, unscreened. All electrons are taken to have one mean free path λ, which isn't calculated. Correlations that make electrons heavier are left out."], "values": {"plasma_frequency_eV": 3.55, "rms_fermi_velocity_1e5_m_per_s": 4.51, "resistivity_times_mean_free_path_1e-16_ohm_m2": 20.1, "lowest_plasma_frequency_eV": 3.44, "highest_plasma_frequency_eV": 3.75, "resistivity_times_mean_free_path_along_best_axis_1e-16_ohm_m2": 17.2, "resistivity_times_mean_free_path_along_worst_axis_1e-16_ohm_m2": 21.9}, "structure": {"cell": {"a": 3.771, "c": 15.348}, "sites": [["Ca", "1a", 0, 0, 0], ["Ca", "2g", 0, 0, 0.3863], ["Ca", "2h", 0.5, 0.5, 0.191], ["Ga", "1d", 0.5, 0.5, 0.5]], "relaxed_in": "r²SCAN", "starting_structure": "a calculated one from the Alexandria database"}, "ground_state": {"method": "r²SCAN", "program": "dft", "energy_above_hull_meV_per_atom": 50, "magnetic_order": "none"}, "notes_on_the_results": {"notes": ["The plasma frequency is 3.44 eV in the ab plane and 3.75 along c, with a root mean square of 3.55. On their own k-mesh, these sums have 0.86 states per eV and atom at the Fermi level.", "The resistivity times λ is 21.9 × 10⁻¹⁶ Ω m² in the ab plane and 17.2 along c, with a harmonic mean of 20.1."]}, "run_times": {"this_property": ["r²SCAN single point with band energies, 2 runs (6 atoms, 256 k-points): 15 s (bands at 45 k-points) and 15 s (bands at 98 k-points) on 4 vCPUs (AMD EPYC).", "r²SCAN single point with band energies, 5 runs (6 atoms, 256 k-points): from 7 s (bands at 320 k-points) to 12 s (bands at 598 k-points) on 16 vCPUs (AMD EPYC), summing to 44 s.", "BoltzTraP2, band interpolation and Boltzmann transport, 4 runs (6 atoms): from 5 s (5 bands, 45 irreducible k-points) to 8 s (6 bands, 598 irreducible k-points) on 4 vCPUs (AMD EPYC), summing to 24 s.", "Together these used 15 vCPU-minutes."]}}